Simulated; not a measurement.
{"formula": "BaSn2O3", "space_group": "C2/c", "property": "Seebeck coefficient against doping and temperature", "of": {"carriers": "electrons"}, "method": {"name": "Boltzmann equation at a constant relaxation time, on r²SCAN's bands with spin–orbit coupling", "program": "The DFT code and BoltzTraP2 26.3.1", "known_error": "In our only tests with gaps over 1 eV in r²SCAN, on three oxides and TiCoSb, whose gaps reach 2.2 eV, it fell short of all 14 measured coefficients, typically by a third. Our checks add no k-points between the lines that a note describes, so a value can occasionally be off by several times what they show, above all where many bands cross near an edge, as in a supercell."}, "notes": ["Each mass is that of one parabolic band with as many electrons and the same conductivity or Seebeck coefficient.", "While one sign of carrier conducts, the coefficient depends on how the relaxation time changes with energy, and not on its length. The second set of values has scattering in proportion to the density of states, which in doped crystals missed measurements by more, nearly always falling short, and sometimes had the wrong sign.", "The highest power factor is sought among the dopings of 10¹⁷ to 10²¹ per cm³ that give the coefficient the carriers' own sign, and leave the Fermi level within 0.5 eV of the gap.", "Doping only moves the Fermi level in the static crystal's bands, which is crude at 10²¹ per cm³. Phonon drag and polarons are left out, and whether the crystal can be so doped or so heated isn't calculated.", "The remaining notes are on the crystal's structure and ground state.", "The gap in r²SCAN is typically 20 to 30% too narrow, by our tests."], "caution": "Some of these results are doubtful; see the notes after them.", "structure": {"cell": {"a": 5.69, "b": 10.82, "c": 8.152, "beta": 90.81}, "sites": [["Ba", "4e", 0, 0.0125, 0.25], ["Sn", "8f", 0.0063, 0.3238, 0.5066], ["O", "4e", 0, 0.6285, 0.25], ["O", "8f", 0.1341, 0.1418, 0.5189]], "relaxed_in": "r²SCAN", "starting_structure": "a calculated one from the Open Quantum Materials Database"}, "values": {"net_doping_per_cm3": [1e+18, 1e+19, 1e+20, 1e+21], "seebeck_coefficient_microvolt_per_K": {"300 K": [-581, -383, -186, -32], "600 K": [-641, -443, -245, -62], "900 K": [-671, -476, -278, -86]}, "seebeck_coefficient_with_scattering_by_density_of_states_microvolt_per_K": {"300 K": [-575, -377, -182, -24], "600 K": [-634, -435, -237, -50], "900 K": [-660, -466, -267, -72]}, "seebeck_coefficient_by_axis_microvolt_per_K": {"best conducting": {"300 K": [-579, -380, -183, -27], "600 K": [-636, -438, -239, -52], "900 K": [-666, -468, -269, -72]}, "second": {"300 K": [-584, -386, -189, -36], "600 K": [-646, -448, -250, -70], "900 K": [-681, -484, -286, -97]}, "third": {"300 K": [-588, -389, -193, -55], "600 K": [-664, -466, -269, -107], "900 K": [-624, -520, -325, -148]}}, "conductivity_over_relaxation_time_1e18_per_ohm_m_s": {"300 K": [0.043, 0.43, 4.3, 38], "600 K": [0.042, 0.42, 4.1, 37], "900 K": [0.04, 0.4, 3.9, 35]}, "conductivity_over_relaxation_time_by_axis_1e18_per_ohm_m_s": {"best conducting": {"300 K": [0.074, 0.74, 7.3, 59], "600 K": [0.069, 0.69, 6.8, 56], "900 K": [0.064, 0.64, 6.3, 51]}, "second": {"300 K": [0.054, 0.54, 5.3, 52], "600 K": [0.053, 0.53, 5.3, 51], "900 K": [0.052, 0.52, 5.2, 49]}, "third": {"300 K": [0.0025, 0.025, 0.25, 3.0], "600 K": [0.0026, 0.026, 0.27, 3.4], "900 K": [0.0031, 0.029, 0.3, 3.7]}}, "undoped_seebeck_coefficient_microvolt_per_K": {"600 K": null, "900 K": null}, "undoped_seebeck_coefficient_with_scattering_by_density_of_states_microvolt_per_K": {"600 K": null, "900 K": null}, "undoped_seebeck_coefficient_by_axis_microvolt_per_K": {"best conducting": {"600 K": null, "900 K": 495}, "second": {"600 K": -898, "900 K": -626}, "third": {"600 K": null, "900 K": null}}, "undoped_conductivity_over_relaxation_time_1e18_per_ohm_m_s": {"600 K": 2.6e-05, "900 K": 0.0034}, "undoped_conductivity_over_relaxation_time_by_axis_1e18_per_ohm_m_s": {"best conducting": {"600 K": 3e-05, "900 K": 0.0039}, "second": {"600 K": 2.8e-05, "900 K": 0.0035}, "third": {"600 K": 2.1e-05, "900 K": 0.0028}}, "undoped_carriers_of_each_sign_per_cm3": {"600 K": 340000000000000.0, "900 K": 4.6e+16}, "fermi_level_above_the_conduction_band_bottom_eV": {"300 K": [-0.12, -0.06, 0.01, 0.21], "600 K": [-0.28, -0.16, -0.03, 0.2], "900 K": [-0.46, -0.28, -0.09, 0.19]}, "conductivity_mass_in_electron_masses": {"300 K": [0.65, 0.65, 0.66, 0.74], "600 K": [0.68, 0.68, 0.68, 0.77], "900 K": [0.71, 0.71, 0.72, 0.81]}, "seebeck_mass_in_electron_masses": {"300 K": [2.0, 2.0, 1.8, 1.1], "600 K": [1.6, 1.6, 1.5, 1.1], "900 K": [1.4, 1.4, 1.3, 1.0]}, "highest_power_factor_over_relaxation_time_1e10_W_per_m_K2_s": {"300 K": 15, "600 K": 28, "900 K": 39}, "doping_at_that_power_factor_per_cm3": {"300 K": 1e+20, "600 K": 2e+20, "900 K": 3e+20}, "seebeck_coefficient_at_that_power_factor_microvolt_per_K": {"300 K": -170, "600 K": -173, "900 K": -176}, "gap_of_these_bands_eV": 1.37}, "ground_state": {"method": "r²SCAN", "program": "dft", "energy_above_hull_meV_per_atom": 83, "magnetic_order": "none"}, "notes_on_the_results": {"notes": ["The bands have a gap of 1.37 eV, against a gap of 1.38 eV without spin–orbit coupling.", "Within 0.3 eV of their bottom, the conduction bands have minima at the zone-boundary point k = (0.5, 0.5, −0.5) (2 valleys). Here k is in the reciprocal axes of the conventional cell. Valleys with a barrier of under 15 meV between them count as one. Where two bands cross, the interpolation can make the crossing look like a valley.", "The sums count the calculated bands' states within 1.2 eV of the band edges, with BoltzTraP2's limit on the Fermi function's argument (fd._FD_XMAX) set to 60. For the second set, our script finds the mean squared velocity at each energy in bins of 0.005 meV, on up to eight randomly shifted k-meshes.", "BoltzTraP2 interpolated the bands from 1,565 k-points that symmetry leaves distinct, and misses further points near the edges by about 1 meV. The crystal's lattice planes lie up to 8.2 Å apart, so each k-point near a band edge was put on a line of 12 across the zone, at right angles to those planes. As a check, the sums were repeated with lines of half as many, and with a Fourier series that is smoother from one line to the next, each time with other random shifts. That changes the given tables of Seebeck coefficients and conductivities by 3% or less, with a coefficient's size taken as at least 86 μV/K and at most 500. Any that it changes by over 5%, or doesn't give, is null, as is an axis's coefficient wherever its conductivity is. So is any mass or power factor that rests on one, or itself changes by over 10%, or whose best doping isn't settled.", "The undoped values hang on the gap, and the coefficient above all on the assumption that electrons and holes have the same relaxation time. At 600 and 900 K they hold only for a perfect crystal, since a real one's defects can outnumber so few carriers. At 300 K so few carriers cross the gap that they aren't given.", "The values without an axis are for grains of all orientations side by side. In so low a symmetry the axes are the conductivity's principal ones, which are found anew at each doping and temperature. It can conduct under 5% as well along the third as it does at best, so the coefficient there is of little use, and a few carriers of the other sign can set it."]}, "run_times": {"this_property": ["r²SCAN+SOC single point with band energies, 8 runs (12 atoms, 45 k-points): from 18 s (bands at 55 k-points) to 3.8 min (bands at 205 k-points) on 16 vCPUs, summing to 12 min.", "BoltzTraP2, band interpolation and Boltzmann transport, 3 runs (12 atoms, 5 bands): from 14 s (1,217 irreducible k-points) to 19 s (1,565 irreducible k-points) on 4 vCPUs (AMD EPYC), summing to 49 s.", "BoltzTraP2, band interpolation and search for valleys (12 atoms, 5 bands, 545 irreducible k-points): 3 s on 4 vCPUs (AMD EPYC).", "Together these used 3.3 vCPU-hours."]}}